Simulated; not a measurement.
{"formula": "BP", "crystal": "BP", "space_group": "F-43m", "property": "how much a point defect lowers the lattice thermal conductivity", "of": {"defect": "Cu on B's site", "site": "4a (0, 0, 0)", "charge": 1, "unpaired_electrons": 1, "masses_amu": {"Cu": 63.5, "B": 10.8}, "1e20_per_cm3_as_percent_of_the_atoms": 0.12}, "method": {"programs": "VASP 6.6.1, with our own scripts for the relaxations and force constants", "steps": ["The defect's spin and starting structure were taken from a separate search of ours in VASP, among several structures. By that search's energies in r²SCAN, set against HSE06's band edges, this is its stable charge for Fermi levels from 0 to 0.44 eV above the valence-band top, in a gap of 1.96 eV.", "The aim was to relax it in r²SCAN in supercells of 64 and 216 sites, and in HSE06 and PBEsol in 64, in a uniform background charge, and to take its force constants from moving the nearby atoms by ±0.02 Å, for its scattering of phonons. The runs have a cutoff of 420 eV and one k-point, away from Γ, but for r²SCAN's relaxation in the small supercell, which has 4 symmetric ones."], "sites_in_the_supercells": {"small": 64, "large": 216}}, "no_result": "Relaxed in r²SCAN, in the small supercell with 4 symmetric k-points, its highest filled level lies only 0.06 eV below the lowest empty one of that spin. Its vibrations would then mix those levels, which force constants don't describe.", "structure": {"host": {"cell_in_Å": {"r²SCAN": {"a": 4.532}, "HSE06": {"a": 4.516}, "PBEsol": {"a": 4.521}}, "sites_in_r²SCAN": [["B", "4a", 0.0, 0.0, 0.0], ["P", "4c", 0.25, 0.25, 0.25]], "starting_structure": "a measured one from the Crystallography Open Database"}}, "notes": ["VASP prints its BRMIX warning once in a charged cell's first, rough run, since that starts from neutral atoms' density. That one is harmless."], "run_times": ["r²SCAN relaxation in VASP (64 atoms): 668 s on 32 vCPUs (AMD EPYC)."]}